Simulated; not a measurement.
{"series": "H replaced by I (1 for each (1×1) cell), on H-ended (110) faces of the class: group IV", "what_changes": "the material, and with it the slab's cell and thickness", "about": "These values are gathered from the members' own records, and the series may have further members that aren't given here. A pair of members is compared in the methods that have both. The methods disagree on it if two put it in opposite orders, each by more than any stated margin, and it's otherwise too close to tell if one is within that margin. Signs are counted likewise. A percentage is null where the mean size is within the margin. Agreement between methods doesn't show that they're right.", "quantities": [{"quantity": "the mean energy of H(surface) + HI(g) → I(surface) + H₂(g), in eV", "methods_and_checks": ["r²SCAN+rVV10, on the lowest structures that a search on learned potentials and DFT's relaxations found. A mean or a change counts from the starting surface. RPBE, rev-vdW-DF2 and HSE06 are single points on the r²SCAN+rVV10 structures and lattice, and of those only rev-vdW-DF2 has dispersion. The cell keeps the untreated lattice, so a modified layer can be strained. Energies have no zero-point, thermal or spin–orbit terms, and none is a barrier. Against measurements, r²SCAN+rVV10 overbound atoms on metals by a mean 12% of their bonds (28% for halogens), where RPBE erred by 5%, and its shifts of levels were off by 38%. Both missed our marks. No binding energy was checked on a semiconductor."], "members": [{"member": "Ge(110), with one H on each top Ge atom, at 4.4 per nm²", "note": "The added atoms lie on the surface, and break none of its back bonds.", "r²SCAN+rVV10": -0.92, "RPBE": -0.48, "rev-vdW-DF2": -0.91, "HSE06": -0.62}, {"member": "Si(110), with one H on each top Si atom, at 4.8 per nm²", "note": "The added atoms lie on the surface, and break none of its back bonds.", "r²SCAN+rVV10": -0.77, "RPBE": -0.32, "rev-vdW-DF2": -0.76, "HSE06": -0.48}], "agreement": {"margin": 0.03, "all methods": {"on_each_member's_sign": {"agree": 2, "disagree": 0}, "on_each_pair's_order": {"agree": 1, "disagree": 0}}, "RPBE against r²SCAN+rVV10": {"on_each_member's_sign": {"agree": 2, "disagree": 0}, "on_each_pair's_order": {"agree": 1, "disagree": 0}, "mean_difference": 0.445, "mean_absolute_difference_as_percent_of_the_mean_size": 52.7, "mean_absolute_difference_in_changes_between_members_as_percent_of_their_mean_size": 6.7}, "rev-vdW-DF2 against r²SCAN+rVV10": {"on_each_member's_sign": {"agree": 2, "disagree": 0}, "on_each_pair's_order": {"agree": 1, "disagree": 0}, "mean_difference": 0.01, "mean_absolute_difference_as_percent_of_the_mean_size": 1.2, "mean_absolute_difference_in_changes_between_members_as_percent_of_their_mean_size": 0.0}, "HSE06 against r²SCAN+rVV10": {"on_each_member's_sign": {"agree": 2, "disagree": 0}, "on_each_pair's_order": {"agree": 1, "disagree": 0}, "mean_difference": 0.295, "mean_absolute_difference_as_percent_of_the_mean_size": 34.9, "mean_absolute_difference_in_changes_between_members_as_percent_of_their_mean_size": 6.7}}}, {"quantity": "the rise of the vacuum level over the slab's inside, in eV", "methods_and_checks": ["r²SCAN+rVV10, on the lowest structures that a search on learned potentials and DFT's relaxations found. A mean or a change counts from the starting surface. RPBE, rev-vdW-DF2 and HSE06 are single points on the r²SCAN+rVV10 structures and lattice, and of those only rev-vdW-DF2 has dispersion. The cell keeps the untreated lattice, so a modified layer can be strained. Energies have no zero-point, thermal or spin–orbit terms, and none is a barrier. Against measurements, r²SCAN+rVV10 overbound atoms on metals by a mean 12% of their bonds (28% for halogens), where RPBE erred by 5%, and its shifts of levels were off by 38%. Both missed our marks. No binding energy was checked on a semiconductor."], "members": [{"member": "Ge(110), with one H on each top Ge atom, at 4.4 per nm²", "r²SCAN+rVV10": 0.81, "RPBE": 0.74, "rev-vdW-DF2": 0.75, "HSE06": 0.85}, {"member": "Si(110), with one H on each top Si atom, at 4.8 per nm²", "r²SCAN+rVV10": 0.53, "RPBE": 0.46, "rev-vdW-DF2": 0.48, "HSE06": 0.58}], "agreement": {"margin": 0.03, "all methods": {"on_each_member's_sign": {"agree": 2, "disagree": 0}, "on_each_pair's_order": {"agree": 1, "disagree": 0}}, "RPBE against r²SCAN+rVV10": {"on_each_member's_sign": {"agree": 2, "disagree": 0}, "on_each_pair's_order": {"agree": 1, "disagree": 0}, "mean_difference": -0.07, "mean_absolute_difference_as_percent_of_the_mean_size": 10.4, "mean_absolute_difference_in_changes_between_members_as_percent_of_their_mean_size": 0.0}, "rev-vdW-DF2 against r²SCAN+rVV10": {"on_each_member's_sign": {"agree": 2, "disagree": 0}, "on_each_pair's_order": {"agree": 1, "disagree": 0}, "mean_difference": -0.055, "mean_absolute_difference_as_percent_of_the_mean_size": 8.2, "mean_absolute_difference_in_changes_between_members_as_percent_of_their_mean_size": 3.6}, "HSE06 against r²SCAN+rVV10": {"on_each_member's_sign": {"agree": 2, "disagree": 0}, "on_each_pair's_order": {"agree": 1, "disagree": 0}, "mean_difference": 0.045, "mean_absolute_difference_as_percent_of_the_mean_size": 6.7, "mean_absolute_difference_in_changes_between_members_as_percent_of_their_mean_size": 3.6}}}]}